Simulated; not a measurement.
{"formula": "TiTaAuC", "space_group": "R3m", "property": "optical response and colour of a metal", "method": {"name": "r²SCAN", "program": "dft", "known_error": "In our tests on 21 metals, its reflectance near 633 nm missed the measured one by 4 percentage points in the median, but by 19 to 28 in copper, TiN and AuAl₂, and in an earlier test by 38 in VN."}, "notes": ["The spectrum is that of independent particles, without local fields or spin–orbit coupling. The free electrons' damping isn't calculated, but taken as 0.1 eV. The transitions between bands are smeared by 0.1 eV, and their lifetimes, which would smooth peaks and dips, are left out.", "A reflectance is a flat surface's at normal incidence, and the colour is that of its mirror reflection in daylight. They and ε are means over polarisations. The film is free-standing and has that mean ε, and the sunlight is AM1.5G. The sphere is far smaller than the wavelength, and a value for a range is a mean over photon energy. The dip is the lowest clear local minimum from 390 to 750 nm, and its place is only rough.", "r²SCAN puts the filled d bands of Au too high, so any transitions from them begin too low, in a true metal by some tenths of an eV.", "The lowest plasmon is taken as the first energy at which ε₁ rises through zero with an ε₂ under 2, or under 5 if that zero is sharp. The strongest peak of energy loss can lie far higher. Over 8 eV ε₁ often grazes zero, so the plasmon can be many eV wide, and another zero could have counted. Its energy hasn't been tested against measurement."], "structure": {"cell": {"a": 3.109, "c": 20.538}, "sites": [["Ti", "3a", 0, 0, 0], ["Ta", "3a", 0, 0, 0.2194], ["Au", "3a", 0, 0, 0.7752], ["C", "3a", 0, 0, 0.6102]], "relaxed_in": "r²SCAN", "starting_structure": "a calculated one from the Alexandria database"}, "values": {"unscreened_plasma_energy_of_free_electrons_eV": 2.41, "least_unscreened_plasma_energy_over_polarisations_eV": 1.65, "polarisation_of_plasmon_and_onset": "across c", "lowest_plasmon_eV": 14.04, "interband_onset_eV": null, "reflectance_percent": {"450 nm": 50, "550 nm": 49, "633 nm": 57, "650 nm": 57}, "permittivity_at_633_nm": {"ε1": -2.2, "ε2": 21}, "dip_in_reflectance": {"wavelength_nm": 520, "reflectance_percent": 43}, "interband_ε2": {"0.5 eV": 77, "0.75 eV": 81, "1 eV": 50, "1.25 eV": 40, "1.5 eV": 29, "2 eV": 20, "3 eV": 16, "5 eV": 8.3}, "plasmonic_quality_−ε1/ε2_at_633_nm": 0.11, "colour_CIELAB": {"L*": 76, "a*": 9, "b*": 1, "C*": 9}, "sunlight_absorbed_by_an_opaque_piece_percent": 41, "daylight_through_a_10_nm_film_percent": 29, "width_of_hyperbolic_range_eV": 0.0, "absorption_of_a_small_sphere_in_water_um2_per_um3": {"400 to 700 nm": 15, "700 to 1350 nm": 4.4}, "mean_interband_ε2_from_800_to_2500_nm": 55}, "ground_state": {"method": "r²SCAN", "program": "dft", "energy_above_hull_meV_per_atom": 101, "magnetic_order": "none"}, "notes_on_the_results": {"notes": ["The free electrons' plasma energy is 2.41 eV (2.7 across c and 1.6 along c). The plasmon is given for light polarised across c, where the crystal conducts best. That polarisation's ε₁ first rises through zero at 0.23 eV, but with an ε₂ of 84 that is too damped to count as a plasmon. The lowest zero that is sharp, or has little loss, is the plasmon at 14.04 eV.", "Up to 8 eV, the mean ε₂ of the transitions between bands has local peaks of 84 at 0.6 eV, 19 at 2.7 eV, 13 at 4.0 eV and 13 at 5.8 eV. For light polarised across c, the ε₂ of the transitions between bands is already over 1 at 0.3 eV, the lowest energy that is looked at, so no onset is given. A clear window, in which it stays under 1 just above the plasmon, is looked for only where the plasmon lies under 5 eV.", "Between 0.5 and 5 eV, a small sphere of it in water absorbs with its most prominent peak at 4.70 eV, where its cross-section for each volume is 48 μm² per μm³ and ε is −1.2 + 7.9i for the polarisation that absorbs most. The sphere's plasmon needs ε₁ near −3.5 and a small ε₂.", "From 3.99 eV to 4.84 eV, ε₁ is negative for one polarisation and positive for another, and that is the widest of several such stretches. But to count as hyperbolic it has to be larger in size than ε₂ in both, and no such range is 0.05 eV wide. Within that stretch it comes nearest at 4.28 eV, where ε is −2.7 + 11i across c and 3.1 + 7.8i along c."]}, "run_times": {"this_property": ["r²SCAN single point with independent-particle optics (4 atoms, 1,323 k-points, 54 bands, k·p interpolation between the k-points): 41 s on 4 vCPUs (AMD EPYC)."]}}